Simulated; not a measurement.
{"formula": "Sr2MnWO6", "space_group": "C2/m", "property": "band gap", "method": {"name": "HSE06, without phonons or spin–orbit coupling, but for the values that name the coupling", "program": "dft", "known_error": "In our tests on 44 magnetic insulators of 3d metals, HSE06 missed the measured gap, mostly an edge of absorption, by 0.7 eV on average, and was usually too wide."}, "notes": ["Whether the gap is direct is judged in the zone of the magnetic cell, which is twice as large as the crystal's primitive cell and folds its bands.", "Excitations within a partly filled d shell can absorb light far below this gap.", "That is with the moments along c, and is only an estimate, since a magnet's band edges may be other states in the two methods.", "The remaining notes are on the crystal's structure and ground state.", "r²SCAN+U can choose the wrong magnetic order, or give one to a crystal that really has none."], "structure": {"cell": {"a": 9.806, "b": 5.662, "c": 5.727, "beta": 125.37}, "sites": [["Sr", "4i", 0.2498, 0, 0.7434], ["Mn", "2a", 0, 0, 0], ["W", "2d", 0, 0.5, 0.5], ["O", "4i", 0.2655, 0, 0.1947], ["O", "8j", 0.0382, 0.2618, 0.3047]], "relaxed_in": "r²SCAN+U (U = 1.7 eV on Mn and 3 eV on W)", "starting_structure": "a calculated one from the Alexandria database"}, "values": {"band_gap_eV": 3.02, "gap_type": "indirect, but nearly direct", "least_direct_gap_eV": 3.04, "band_gap_with_spin_orbit_eV": 2.99, "sizes_of_the_largest_moments_within_atomic_spheres_μB": {"Mn": 4.21}}, "measured": ["Measured on Sr2MnWO6 (P21/c): ordered moment 4.54 μB (for Mn, 2.4 K, neutron powder diffraction)."], "ground_state": {"method": "r²SCAN+U", "program": "dft", "energy_above_hull_meV_per_atom": 0, "band_gap_eV": 2.2, "band_gap_with_spin_orbit_eV": 2.16, "magnetic_order": "antiferromagnetic"}, "notes_on_the_results": {"notes": ["The gap with spin–orbit coupling is HSE06's, less the 0.03 eV that the coupling takes from the gap in r²SCAN+U on this structure."]}, "run_times": {"this_property": ["HSE06 single point with band energies (20 atoms, 32 k-points, bands at 1 k-point, spin-polarised): 42 s on 16 vCPUs (AMD EPYC)."]}}